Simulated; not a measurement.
{"formula": "SrSc2Ni3", "space_group": "P4/mmm", "property": "relaxed structure and formation energy", "method": {"name": "r²SCAN", "program": "dft", "known_error": "On alloys and other crystals with few anions or none in our tests, it missed measured formation enthalpies by 0.05 eV per atom and volumes by 1.5% on average. Its competing phases and elements may have used any of our builds. Put on one zero, their energies agreed within 0.13 meV per atom in nine of ten, but about one magnetic run in fifty ended in another state."}, "notes": ["A learned potential took the relaxation's first steps, and DFT finished it. No distortion of lower symmetry was looked for, except any that an order of spins or orbitals brings, so the crystal may be unstable against one.", "The hull is built from a list of measured and predicted phases of these elements, in the same method. Most of those were relaxed by a learned potential and then loosely by DFT, which in a few left the potential's cell as it was.", "In our tests the cohesive energies of 22 transition metals missed by 0.4 eV per atom on average, and a compound carries its elements' errors in proportion.", "The states at the Fermi level are averaged over about 0.1 eV.", "A label such as Ni1 counts that element's sites, in the structure's order.", "Our list of phases has no other structure of this formula, so none was compared."], "values": {"formation_energy_eV_per_atom": -0.22, "energy_above_hull_meV_per_atom": 179, "cohesive_energy_eV_per_atom": 4.19, "band_gap_eV": 0.0, "states_at_fermi_level_per_eV_per_atom": 0.67, "unenhanced_sommerfeld_coefficient_mJ_per_K2_per_mol_of_atoms": 1.57, "density_g_per_cm3": 5.47, "volume_Å3_per_atom": 17.89, "magnetic_order": "none", "dimensions_of_bonding": 3, "is_polar": false, "nearest_neighbours_Å": {"Sc–Ni": 2.63, "Sr–Ni": 3.22}, "neighbours": {"Sr": "8 Ni at 3.22 Å, 4 Sr at 3.26 Å and 2 Sc at 3.50 Å", "Sc": "8 Ni (4 at 2.63 and 4 at 2.78 Å), 5 Sc (1 at 3.09 and 4 at 3.26 Å) and 1 Sr at 3.50 Å", "Ni1": "8 Sc at 2.78 Å and 6 Ni (2 at 2.80 and 4 at 3.26 Å)", "Ni2": "4 Sc at 2.63 Å, 5 Ni (1 at 2.80 and 4 at 3.26 Å) and 4 Sr at 3.22 Å"}, "lowest_mixture_of_other_formulas": [{"formula": "ScNi2", "space_group": "Fd-3m", "share_of_atoms": 0.5, "formation_energy_eV_per_atom": -0.488, "structure_is_from": "the Materials Project"}, {"formula": "ScNi", "space_group": "Pm-3m", "share_of_atoms": 0.333, "formation_energy_eV_per_atom": -0.466, "structure_is_from": "the Materials Project"}, {"formula": "Sr", "share_of_atoms": 0.167}], "energy_above_that_mixture_meV_per_atom": 179}, "structure": {"cell": {"a": 3.262, "c": 10.086}, "sites": [["Sr", "1a", 0, 0, 0], ["Sc", "2g", 0, 0, 0.3467], ["Ni", "1d", 0.5, 0.5, 0.5], ["Ni", "2h", 0.5, 0.5, 0.2222]], "relaxed_in": "r²SCAN", "before_relaxation": {"source": "a guess, made by putting other elements into a known structure and scaling its cell", "space_group": "P4/mmm", "cell": {"a": 3.234, "c": 10.291}, "sites": [["Sr", "1a", 0, 0, 0], ["Sc", "2g", 0, 0, 0.3427], ["Ni", "1d", 0.5, 0.5, 0.5], ["Ni", "2h", 0.5, 0.5, 0.2109]]}}, "notes_on_the_results": {"notes": ["The formation energy is relative to fcc Sr (ferromagnetic in r²SCAN, unlike the real metal; the moments lower that metal by about 8 meV per Sr atom), hcp Sc (ferromagnetic in r²SCAN, unlike the real metal; the moments lower that metal by about 40 meV per Sc atom) and ferromagnetic fcc Ni.", "No lower state came from starting with parallel or opposed spins."]}, "run_times": {"relaxation_and_ground_state": ["The learned potential PET-OMat, first guess at the structure, which DFT may not use (6 atoms): 11 s on 4 vCPUs (AMD EPYC).", "r²SCAN single point, 12 runs: from 7 s (6 atoms, 288 k-points, light settings) to 23 s (12 atoms, 144 k-points, spin-polarised, light settings) on 4 vCPUs (AMD EPYC), summing to 2.9 min.", "r²SCAN relaxation (6 atoms, 384 k-points, 5 steps): 14 s on 4 vCPUs (AMD EPYC).", "r²SCAN relaxation (6 atoms, 864 k-points, 5 steps): 10 s on 16 vCPUs (AMD EPYC).", "r²SCAN single point with band energies (6 atoms, 392 k-points, bands at 205 k-points): 21 s on 4 vCPUs (AMD EPYC).", "Together these used 17 vCPU-minutes."]}}